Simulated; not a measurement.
{"formula": "Y6Ni2Al", "space_group": "Immm", "property": "magnetic ground state among collinear orders", "method": {"name": "r²SCAN", "program": "dft", "known_error": "On metals of V to Ni other than oxides and halides in our tests, it told rightly whether a magnet has a net moment or is an antiferromagnet in 82 of 96, made strong magnets' net moments 14% too large on average, and gave moments to 13 of 22 that have no magnetic order. Its competing phases and elements may have used any of our builds. Put on one zero, their energies agreed within 0.13 meV per atom in nine of ten, but about one magnetic run in fifty ended in another state."}, "structure": {"cell": {"a": 9.366, "b": 9.66, "c": 9.99}, "sites": [["Y", "8l", 0, 0.3029, 0.2347], ["Y", "8m", 0.1923, 0, 0.1739], ["Y", "8n", 0.2849, 0.3193, 0], ["Ni", "4g", 0, 0.1543, 0], ["Ni", "4i", 0, 0, 0.3819], ["Al", "2b", 0, 0.5, 0.5], ["Al", "2d", 0.5, 0, 0.5]], "relaxed_in": "r²SCAN", "starting_structure": "a calculated one from the Alexandria database"}, "values": {"magnetic_order": "none", "kind_of_order_is_decided_in_this_method": true, "net_moment_μB_per_formula_unit": 0.0}, "ground_state": {"method": "r²SCAN", "program": "dft", "energy_above_hull_meV_per_atom": 0}, "notes_on_the_results": {"notes": ["No lower state came from starting with parallel or opposed spins. The first, coarse run had moments, which died in the relaxation."]}}